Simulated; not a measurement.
{"formula": "Ca3Ni4Al4", "space_group": "I-43m", "property": "optical response and colour of a metal", "method": {"name": "r²SCAN", "program": "dft", "known_error": "In our tests on 21 metals, its reflectance near 633 nm missed the measured one by 4 percentage points in the median, but by 19 to 28 in copper, TiN and AuAl₂, and in an earlier test by 38 in VN."}, "notes": ["The spectrum is that of independent particles, without local fields or spin–orbit coupling. The free electrons' damping isn't calculated, but taken as 0.1 eV. The transitions between bands are smeared by 0.1 eV, and their lifetimes, which would smooth peaks and dips, are left out.", "A reflectance is a flat surface's at normal incidence, and the colour is that of its mirror reflection in daylight. They and ε are means over polarisations. The film is free-standing and has that mean ε, and the sunlight is AM1.5G. The sphere is far smaller than the wavelength, and a value for a range is a mean over photon energy.", "The lowest plasmon is taken as the first energy at which ε₁ rises through zero with an ε₂ under 2, or under 5 if that zero is sharp. The strongest peak of energy loss can lie far higher. Over 8 eV ε₁ often grazes zero, so the plasmon can be many eV wide, and another zero could have counted. Its energy hasn't been tested against measurement."], "structure": {"cell": {"a": 7.368}, "sites": [["Ca", "6b", 0, 0.5, 0.5], ["Ni", "8c", 0.1227, 0.1227, 0.1227], ["Al", "8c", 0.3062, 0.3062, 0.3062]], "relaxed_in": "r²SCAN", "starting_structure": "a calculated one from the Alexandria database"}, "values": {"unscreened_plasma_energy_of_free_electrons_eV": 2.85, "lowest_plasmon_eV": 12.89, "interband_onset_eV": null, "reflectance_percent": {"450 nm": 48, "550 nm": 47, "633 nm": 51, "650 nm": 52}, "permittivity_at_633_nm": {"ε1": -3.2, "ε2": 11}, "interband_ε2": {"0.5 eV": 96, "0.75 eV": 73, "1 eV": 37, "1.25 eV": 26, "1.5 eV": 19, "2 eV": 11, "3 eV": 8.4, "5 eV": 4.7}, "plasmonic_quality_−ε1/ε2_at_633_nm": 0.29, "colour_CIELAB": {"L*": 74, "a*": 3, "b*": 1, "C*": 3}, "sunlight_absorbed_by_an_opaque_piece_percent": 40, "daylight_through_a_10_nm_film_percent": 38, "absorption_of_a_small_sphere_in_water_um2_per_um3": {"400 to 700 nm": 25, "700 to 1350 nm": 6.0}, "mean_interband_ε2_from_800_to_2500_nm": 48}, "ground_state": {"method": "r²SCAN", "program": "dft", "energy_above_hull_meV_per_atom": 66, "magnetic_order": "none"}, "notes_on_the_results": {"notes": ["The mean ε₁ first rises through zero at 0.29 eV, but with an ε₂ of 89 that is too damped to count as a plasmon. The lowest zero that is sharp, or has little loss, is the plasmon at 12.89 eV.", "Up to 8 eV, the mean ε₂ of the transitions between bands has local peaks of 102 at 0.6 eV, 9.1 at 4.3 eV and 5.7 at 5.8 eV. It is already over 1 at 0.3 eV, the lowest energy that is looked at, so no onset is given. A clear window, in which it stays under 1 just above the plasmon, is looked for only where the plasmon lies under 5 eV.", "The absorption of a small sphere of it in water has no strong, clear peak between 0.5 and 5 eV, but rises to 109 μm² per μm³ by 5 eV. The sphere's plasmon needs ε₁ near −3.5 and a small ε₂."]}, "run_times": {"this_property": ["r²SCAN single point with independent-particle optics (11 atoms, 7×7×7 k-mesh, 152 bands, k·p interpolation between the k-points): 62 s on 4 vCPUs (AMD EPYC)."]}}